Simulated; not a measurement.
{"formula": "Sc2AlCrS6", "space_group": "R3", "property": "electric field gradients and quadrupole couplings", "method": {"name": "r²SCAN", "program": "dft", "known_error": "In our tests on 74 crystals, none a known magnet or with a U, 83 quadrupole couplings lay typically 10% from the measured ones, but small ones can be far off, and in four salts with nearly degenerate d orbitals Fe's Mössbauer splittings were mostly 1.6 to 3 times too large."}, "notes": ["The gradients are for atoms at rest. Vzz is the tensor's principal value of largest size. A coupling is the size of eQVzz/h, for the isotope's tabulated quadrupole moment Q (Stone, IAEA, INDC(NDS)-0833, 2021). A site's number counts its element's sites in the structure's order.", "The gradients are those of the magnetic state, whose order, uneven filling of the orbitals or slight distortion can give a site a gradient or an asymmetry that the structure's symmetry forbids. Where it makes a site's atoms differ, the largest is given. An NQR line leaves out the hyperfine field of that order, which would split it.", "The remaining notes are on the crystal's structure and ground state.", "r²SCAN can choose the wrong magnetic order, or give one to a crystal that really has none."], "caution": "The crystal's structure or ground state is in some doubt; see the notes after the results.", "structure": {"cell": {"a": 6.273, "c": 16.842}, "sites": [["Sc", "3a", 0, 0, 0], ["Sc", "3a", 0, 0, 0.4963], ["Al", "3a", 0, 0, 0.1947], ["Cr", "3a", 0, 0, 0.6901], ["S", "9b", 0.0364, 0.3476, 0.265], ["S", "9b", 0.0397, 0.6945, 0.7664]], "relaxed_in": "r²SCAN", "starting_structure": "a calculated one from the Alexandria database"}, "values": {"sites": {"Sc1": {"Vzz_1e21_V_per_m2": 0.45, "asymmetry": 0.0, "isotope": "45Sc", "quadrupole_coupling_size_MHz": 2.41, "highest_NQR_line_MHz": 0.517}, "Sc2": {"Vzz_1e21_V_per_m2": 0.98, "asymmetry": 0.0, "isotope": "45Sc", "quadrupole_coupling_size_MHz": 5.21, "highest_NQR_line_MHz": 1.12}, "Al": {"Vzz_1e21_V_per_m2": 0.097, "asymmetry": 0.0, "Vzz_axis": "along c", "isotope": "27Al", "quadrupole_coupling_size_MHz": 0.343, "highest_NQR_line_MHz": 0.103}, "Cr": {"Vzz_1e21_V_per_m2": -0.51, "asymmetry": 0.0, "isotope": "53Cr", "quadrupole_coupling_size_MHz": 1.84, "highest_NQR_line_MHz": 0.919}, "S1": {"Vzz_1e21_V_per_m2": 6.66, "asymmetry": 0.46, "isotope": "33S", "quadrupole_coupling_size_MHz": 11.2, "highest_NQR_line_MHz": 5.79}, "S2": {"Vzz_1e21_V_per_m2": 6.23, "asymmetry": 0.48, "isotope": "33S", "quadrupole_coupling_size_MHz": 10.4, "highest_NQR_line_MHz": 5.42}}}, "ground_state": {"method": "r²SCAN", "program": "dft", "energy_above_hull_meV_per_atom": 94, "magnetic_order": "ferromagnetic"}, "notes_on_the_results": {"notes": ["By Löwdin's projections, Al's p orbital along the axis of Vzz holds 0.57 electrons, and the two across it 0.57 each on average. These counts move charge from anions to cations, so they compare only between sites with like neighbours, and to about 0.03 electron. In our tests an imbalance of under 0.2 electron followed the gradient poorly.", "The remaining notes are on the crystal's structure and ground state.", "Without a U, the gap in r²SCAN of a compound with moments on an open d shell can be several times too narrow."]}, "run_times": {"this_property": ["r²SCAN single point with electric field gradients (10 atoms, 256 k-points, spin-polarised): 20 s on 16 vCPUs (AMD EPYC).", "r²SCAN single point (10 atoms, 256 k-points, spin-polarised): 20 s on 16 vCPUs (AMD EPYC).", "Together these used 11 vCPU-minutes."]}}